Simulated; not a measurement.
{"formula": "Co2NiSi", "space_group": "P4/mmm", "property": "relaxed structure and formation energy", "method": {"name": "r²SCAN", "program": "dft", "known_error": "On magnetic metals in our tests, it missed measured formation enthalpies by 0.08 eV per atom and volumes by 2% on average. Its competing phases and elements may have used any of our builds. Put on one zero, their energies agreed within 0.13 meV per atom in nine of ten, but about one magnetic run in fifty ended in another state."}, "notes": ["A learned potential took the relaxation's first steps, and DFT finished it. No distortion of lower symmetry was looked for, except any that an order of spins or orbitals brings, so the crystal may be unstable against one.", "The hull is built from a list of measured and predicted phases of these elements, in the same method. Most of those were relaxed by a learned potential and then loosely by DFT, which in a few left the potential's cell as it was.", "In our tests the cohesive energies of 22 transition metals missed by 0.4 eV per atom on average, and a compound carries its elements' errors in proportion.", "The states at the Fermi level are averaged over about 0.1 eV.", "The formation energy is relative to ferromagnetic fcc Co (lower in r²SCAN than its usual form), ferromagnetic fcc Ni and diamond Si.", "r²SCAN puts the magnetic metals Cr, Fe and Co too low in energy beside many of their compounds, so one that has been made can seem unstable, most of all where that element is among its competing phases. In our tests, the formation energies of CoSb, Co₂P, Zr₂Co, HfCo₂, FeGe, FeSi and Cr₃Si lay about 0.1 to 0.2 eV per atom above measured ones, but those of Pt's alloys with Cr or Fe (CrPt₃, FePt, FePt₃ and Fe₃Pt) lay about as far below.", "r²SCAN can give a metal moments that are too large, or that the real one lacks, and can choose the wrong order."], "values": {"formation_energy_eV_per_atom": -0.262, "energy_above_hull_meV_per_atom": 56, "cohesive_energy_eV_per_atom": 4.96, "band_gap_eV": 0.0, "states_at_fermi_level_per_eV_per_atom": 0.35, "unenhanced_sommerfeld_coefficient_mJ_per_K2_per_mol_of_atoms": 0.84, "density_g_per_cm3": 7.95, "volume_Å3_per_atom": 10.69, "magnetic_order": "antiferromagnetic", "kind_of_order_is_decided_in_this_method": true, "net_moment_μB_per_formula_unit": 0.0, "dimensions_of_bonding": 3, "is_polar": false, "nearest_neighbours_Å": {"Co–Co": 2.42, "Ni–Si": 2.42}, "neighbours": {"Co": "4 Co at 2.42 Å, 4 Ni at 2.50 Å and 4 Si at 2.50 Å [cuboctahedron]", "Ni": "4 Si at 2.42 Å and 8 Co at 2.50 Å [cuboctahedron]", "Si": "4 Ni at 2.42 Å and 8 Co at 2.50 Å [cuboctahedron]"}, "shortest_distances_of_other_pairs_Å": {"Ni–Ni": 3.42, "Si–Si": 3.42}, "lowest_mixture_of_other_formulas": [{"formula": "Co3Si", "space_group": "Fm-3m", "share_of_atoms": 0.5, "formation_energy_eV_per_atom": -0.24, "structure_is_by_analogy": true}, {"formula": "Ni2Si", "space_group": "Pnma", "share_of_atoms": 0.375, "formation_energy_eV_per_atom": -0.529, "structure_is_from": "the Materials Project"}, {"formula": "Co", "share_of_atoms": 0.125}], "energy_above_that_mixture_meV_per_atom": 56}, "structure": {"cell": {"a": 3.422, "c": 3.651}, "sites": [["Co", "2e", 0, 0.5, 0.5], ["Ni", "1a", 0, 0, 0], ["Si", "1c", 0.5, 0.5, 0]], "relaxed_in": "r²SCAN", "before_relaxation": {"source": "a calculated one from the Alexandria database", "space_group": "P4/mmm", "cell": {"a": 3.507, "c": 3.485}, "sites": [["Co", "2e", 0, 0.5, 0.5], ["Ni", "1a", 0, 0, 0], ["Si", "1c", 0.5, 0.5, 0]]}}, "notes_on_the_results": {"notes": ["Another structure of this formula, one built by analogy in space group Fm-3m, lies 17 meV per atom above the crystal."]}, "run_times": {"relaxation_and_ground_state": ["The learned potential PET-OMat, first guess at the structure, which DFT may not use (4 atoms): 10 s on 4 vCPUs (AMD EPYC).", "r²SCAN single point, 12 runs: from 7 s (4 atoms, 1,008 k-points, light settings) to 55 s (16 atoms, 256 k-points, spin-polarised, light settings) on 4 vCPUs (Intel Xeon), summing to 5.9 min.", "r²SCAN relaxation (4 atoms, 864 k-points, spin-polarised, 7 steps): 45 s on 4 vCPUs (Intel Xeon).", "r²SCAN relaxation, 3 runs (spin-polarised): from 9 s (8 atoms, 486 k-points, 2 steps) to 26 s (4 atoms, 4,800 k-points, 5 steps) on 16 vCPUs (Intel Xeon), summing to 56 s.", "r²SCAN single point (4 atoms, 1,008 k-points, spin-polarised, light settings): 4.7 min on 4 vCPUs (Intel Xeon).", "r²SCAN relaxation, 2 runs (8 atoms, 432 k-points, spin-polarised, 9 steps): 78 to 80 s each on 16 vCPUs (Intel Xeon).", "r²SCAN single point with band energies (8 atoms, 1,000 k-points, bands at 228 k-points, spin-polarised): 39 s on 16 vCPUs (Intel Xeon).", "Together these used 1.9 vCPU-hours."]}}